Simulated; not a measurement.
{"formula": "CsSnBO3", "space_group": "P2_13", "property": "relaxed structure and formation energy", "method": {"name": "r²SCAN", "program": "dft", "known_error": "On oxides and halides in our tests, it missed measured formation enthalpies by 0.07 eV per atom and volumes by 1% on average. Its competing phases and elements may have used any of our builds. Put on one zero, their energies agreed within 0.13 meV per atom in nine of ten, but about one magnetic run in fifty ended in another state."}, "notes": ["A learned potential took the relaxation's first steps, and DFT finished it. No distortion of lower symmetry was looked for, except any that an order of spins or orbitals brings, so the crystal may be unstable against one.", "The values with spin–orbit coupling rest on a further run, with no atom moved. All the others leave it out.", "The hull is built from a list of measured and predicted phases of these elements, in the same method. Most of those were relaxed by a learned potential and then loosely by DFT, which in a few left the potential's cell as it was.", "Our list of phases has no other structure of this formula, so none was compared.", "The gap in r²SCAN is typically 20 to 30% too narrow, by our tests."], "values": {"formation_energy_eV_per_atom": -2.092, "energy_above_hull_meV_per_atom": 0, "cohesive_energy_eV_per_atom": 5.2, "band_gap_eV": 3.78, "gap_is_direct": false, "least_direct_gap_eV": 3.99, "density_g_per_cm3": 4.06, "volume_Å3_per_atom": 21.17, "magnetic_order": "none", "formation_energy_with_spin_orbit_eV_per_atom": -2.088, "band_gap_with_spin_orbit_eV": 3.74, "least_direct_gap_with_spin_orbit_eV": 3.96, "dimensions_of_bonding": 3, "is_polar": false, "nearest_neighbours_Å": {"B–O": 1.38, "Sn–O": 2.08, "Cs–O": 3.07}, "neighbours": {"Cs": "6 O (3 at 3.07 and 3 at 3.61 Å) [3 more O at 4.12 Å]", "Sn": "3 O at 2.08 Å [SnO₃ trigonal pyramid]", "B": "3 O at 1.38 Å", "O": "1 B at 1.38 Å, 1 Sn at 2.08 Å (B–O–Sn 120°) and 2 Cs at 3.07 and 3.61 Å"}, "shortest_distances_of_other_pairs_Å": {"Cs–B": 3.35, "Cs–Sn": 3.97}, "lowest_mixture_of_other_formulas": [{"formula": "CsBO2", "space_group": "R-3c", "share_of_atoms": 0.667, "formation_energy_eV_per_atom": -2.429, "structure_is_from": "the Materials Project"}, {"formula": "SnO2", "space_group": "P4_2/mnm", "share_of_atoms": 0.25, "formation_energy_eV_per_atom": -1.869, "structure_is_from": "the Materials Project"}, {"formula": "Sn", "share_of_atoms": 0.083}], "energy_above_that_mixture_meV_per_atom": -5}, "structure": {"cell": {"a": 7.98}, "sites": [["Cs", "4a", 0.3153, 0.3153, 0.3153], ["Sn", "4a", 0.7003, 0.7003, 0.7003], ["B", "4a", 0.0728, 0.0728, 0.0728], ["O", "12b", 0.0219, 0.7114, 0.4679]], "relaxed_in": "r²SCAN", "before_relaxation": {"source": "a guess, made by putting other elements into another crystal's structure, and relaxing or resizing it with learned potentials", "space_group": "P2_13", "cell": {"a": 7.928}, "sites": [["Cs", "4a", 0.3186, 0.3186, 0.3186], ["Sn", "4a", 0.6977, 0.6977, 0.6977], ["B", "4a", 0.075, 0.075, 0.075], ["O", "12b", 0.0157, 0.7155, 0.4712]]}}, "notes_on_the_results": {"notes": ["Through its 3 O, Sn shares corners with 3 B. Through its 3 O, B shares corners with 3 Sn. That count leaves out Cs.", "The formation energy is relative to bcc Cs, grey Sn, α-rhombohedral B and O₂ molecules.", "The relaxed crystal is itself among the listed phases, one built by analogy with a form of CsCdBO₃.", "No moments survive from a start with parallel spins.", "The band gap is indirect, from a point near k = (0.33, 0, 0) to a point near k = (0.47, 0.45, 0.45). The least direct gap lies at a point near k = (0.39, 0.39, 0.33). Here k is in the reciprocal axes of the conventional cell."]}, "run_times": {"relaxation_and_ground_state": ["The learned potential PET-MAD, first guess at the structure, which DFT may not use (24 atoms): 14 s on 4 vCPUs (AMD EPYC).", "r²SCAN single point, 3 runs (24 atoms): from 21 s (3×3×3 k-mesh) to 42 s (5×5×5 k-mesh) on 4 vCPUs (Intel Xeon), summing to 91 s.", "r²SCAN relaxation (24 atoms, 3×3×3 k-mesh, 5 steps): 12 s on 16 vCPUs (Intel Xeon).", "r²SCAN single point with band energies, 3 runs (24 atoms, 3×3×3 k-mesh): from 9 s (bands at 24 k-points) to 11 s (bands at 29 k-points) on 16 vCPUs (AMD EPYC), summing to 31 s.", "r²SCAN+SOC single point with band energies (24 atoms, 3×3×3 k-mesh, bands at 10 k-points): 13 s on 16 vCPUs (AMD EPYC).", "Together these used 22 vCPU-minutes."]}}